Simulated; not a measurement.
{"formula": "RbAgF4", "space_group": "I4/mcm", "property": "refractive index and optical absorption", "method": {"name": "r²SCAN by independent particles, moved to HSE06's gap, without excitons, local fields, phonons or spin–orbit coupling", "program": "dft", "known_error": "In our tests on 54 crystals with direct gaps over 1.2 eV, it missed the refractive index measured below the gap by 3% on average, while Abbe numbers were about a quarter too high, and absorption near the edge was often only half the measured."}, "notes": ["If this gap lies between the filled and the empty d levels of Ag, excitations within that shell can absorb light far below it.", "The onsets share the error of HSE06's gap. In our one test on a compound with trivalent Cu, Ag or Au, the mixed-valent AgO, HSE06's gap was a few tenths of an eV narrower than the measured one, though it often overstates other metals' gaps between d levels.", "Coordinates of k are in the reciprocal axes of the conventional cell.", "The remaining notes are on the crystal's structure and ground state.", "In our tests on oxides and fluorides of Cu or Ag that is beyond divalent, the gap in r²SCAN was typically 45 to 65% narrower than HSE06's, which may itself be too wide."], "structure": {"cell": {"a": 5.984, "c": 12.238}, "sites": [["Rb", "4a", 0, 0, 0.25], ["Ag", "4d", 0, 0.5, 0], ["F", "16l", 0.1626, 0.6626, 0.1094]], "relaxed_in": "r²SCAN", "starting_structure": "a calculated one, made by putting other elements into a structure from the Materials Project or the Crystallography Open Database and relaxing it with the learned potential PET-OMat"}, "values": {"refractive_index_at_long_wavelengths": 1.59, "electronic_permittivity": 2.54, "refractive_index_at_589_nm": 1.63, "refractive_index_at_589_nm_by_polarisation": {"across c": 1.58, "along c": 1.72}, "birefringence_at_long_wavelengths": 0.124, "birefringence_at_589_nm": 0.139, "abbe_number": 26, "onset_of_direct_absorption_at_1_per_μm_eV": 4.31, "onset_above_band_gap_eV": 0.31, "onset_of_direct_absorption_at_10_per_μm_eV": 5.27, "direct_absorption_at_589_nm_per_μm": 0, "efficiency_of_an_ideal_solar_cell_0.5_μm_thick_by_direct_absorption_percent": 0.0}, "ground_state": {"method": "r²SCAN", "program": "dft", "energy_above_hull_meV_per_atom": 9, "magnetic_order": "none"}, "notes_on_the_results": {"notes": ["Every transition is moved up by 1.70 eV, which makes the least direct gap 4.10 eV, as in HSE06. The band gap in HSE06 is 4.00 eV, and without phonons nothing is absorbed between the two.", "The transition across r²SCAN's least direct gap, at the zone-boundary point k = (0.5, 0.5, 0), is forbidden or nearly so: its Kane energy 2|p|²/m is under 0.01 eV. The first transition at that point whose mean Kane energy is 1 eV or more lies 2.29 eV higher.", "Some polarisation reaches 1 per μm at 4.23 eV, and at 4.32 eV all of them do, a spread of 0.08 eV. By axis, it is first reached at 4.32 eV across c and 4.23 eV along c.", "Up to 11 eV, the mean ε₂, smoothed by 0.1 eV, has peaks of 2.0 at 5.4 eV and 13 at 6.5 eV.", "In hindsight, the test on AgO probably shows no error of HSE06's.", "The remaining notes are on the crystal's structure and ground state.", "The crystal lies 9 meV per atom above another structure of this formula, one built by analogy with a form of RbMnF₄, in space group P2_1/c."]}, "run_times": {"this_property": ["HSE06 single point with band energies (12 atoms, 75 k-points, bands at 4 k-points): 16 s on 16 vCPUs (AMD EPYC).", "r²SCAN single point with independent-particle optics (12 atoms, 75 k-points, 100 bands, k·p interpolation between the k-points): 27 s on 4 vCPUs (AMD EPYC).", "r²SCAN single point with independent-particle optics (12 atoms, 75 k-points, 1 k-point for the optics, 20 empty bands): 8 s on 4 vCPUs (AMD EPYC).", "Together these used 6.6 vCPU-minutes."]}}